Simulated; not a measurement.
{"property": "hyperfine couplings of a paramagnetic defect, as ESR and ENDOR would see them", "host": "β-Si₃N₄", "formula": "Si3N4", "defect": "B on a site of Si next to O on a site of N", "symbol": "B_Si–O_N", "charge": -1, "spin_S": "1/2", "lies_on": "site 2 of N's 2 kinds (3 Si at a mean 1.74 Å in the crystal)", "method": "Every coupling is calculated by DFT, and not measured, in the plane-wave PAW program VASP 6.6.1 (a patched build), with the tensors as in Szász, Hornos, Marsman and Gali (Phys. Rev. B 88, 075202). Each is under its method's name: the screened hybrid HSE06; DD-PBE0, an unscreened hybrid with a share of 1/ε∞ = 0.248 of exact exchange (with ε∞ from r²SCAN in our DFT code); the meta-GGA r²SCAN; or the GGA PBEsol. With less exact exchange a trapped carrier tends to spread further. The cell has 168 sites, on r²SCAN's lattice from our DFT code, with the Γ point alone, a cutoff of 400 eV and the PAW files B, N, O and Si_GW. The starting structure and the spin came from an earlier search over sites, shapes and spins, in r²SCAN and HSE06 in our DFT code. HSE06 relaxed it at that spin, aiming at forces under 0.05 eV/Å. Each method was then made self-consistent at that one structure and spin, from HSE06's orbitals. The contact term includes VASP's perturbative term for the core's polarisation at B, N and O, which VASP finds with a GGA's potential in every method. It leaves out the frozen core's polarisation at Si. The calculation is scalar-relativistic, with no spin–orbit coupling, and so has no g shift and no orbital term. It has no vibrations either. Nuclear spins, moments and abundances are from EasySpin's table, after Stone (IAEA INDC(NDS)-0658 and 0650).", "lab_check": "For nuclei other than transition-metal guests' own, the method passed its check against 73 measured couplings of 45 centres: HSE06's median error in a coupling's size was 7%, with 65 within 30%. DD-PBE0's was 7%, r²SCAN's 10% and PBEsol's 19%. HSE06's median error in 16 measured quadrupole couplings' sizes was 8%, and 58 of 71 centres had the point group of their source's model. Signs weren't checked, and many of the measured values were read from abstracts or from others' tables. Another 8 measured centres have no finished calculation.", "known_error": "In tests in HSE06 on a few centres, the largest coupling of the atom with the most spin changed by up to 7% in a cell twice as large (5 centres, in SiC, AlN, Si₃N₄ and HfO₂), by up to 3% with a higher cutoff and finer grids (9 centres), and by under 1% when relaxed further (10). In the first two of those tests, weaker couplings changed by up to 11% and 6%. All of those were at the Γ point. For five more centres in smaller cells of InGaZnO₄, In₂O₃ and ZnO, three of them at a mean-value point, the higher cutoff and finer grids changed none by over 4%. In narrower gaps the spin reaches further, and the errors are larger: for Se⁺ in Si, in PBEsol, 512 sites on a mesh changed the nearest Si's coupling by about 20%, and a weaker one by over a factor of two. Each PAW file was tested on a few small radicals or free ions, against all-electron X2C in PySCF in the same functional, with the coupling's operator by our own code. Each isotope below has VASP's error in a for the worst test with s-like spin, and for the worst with pure p or d spin, whose a comes from polarisation alone, where there was such a test. Those errors are percentages of the all-electron HSE06 value, and a positive one lies on the side away from zero. With p or d spin, much of r²SCAN's and PBEsol's difference from HSE06 in a is this error in the core's treatment, so b and the atoms' spins compare the functionals more fairly. The field gradients weren't tested in that way. Quadrupole couplings of B, Zn, Ga, Ge and In may be somewhat off. Searching 61 defects again, with three times the random moves, found a lower state at 7 of their 183 stable charges (4%).", "definitions": "Couplings are for H = S·A·I, with the state's whole spin S, and include the sign of the isotope's magnetic moment. The isotropic part a is the contact term. The axial part b is half of the dipolar principal value of largest size, so an axial tensor has a + 2b along its axis and a − b across it. At g = 2, 28.0 MHz splits a line by 1 mT. Vzz is the electric field gradient's principal value of largest size, and η is |Vxx − Vyy|/|Vzz|. In the methods other than HSE06, b and Vzz are from the principal values whose axes lie nearest to HSE06's. An atom's spin is the net spin, in electrons, of all the space that is nearer to it than to any other atom, so a vacancy's is shared among its neighbours. The parts by angular momentum are those within its PAW sphere, which misses much of a diffuse orbital and can take in some of a neighbour's. Places are in Å from the defect's middle. They and the axes are in the Cartesian frame of the primitive cell below. A small v is a vacancy.", "notes": ["In the search this charge was never the lowest, at any Fermi level in the gap, so it would be seen only out of equilibrium, as after light or irradiation."], "structure_in_HSE06": {"in_words": "One O lies on a 3-fold site of N, with 2 Si at 1.63 to 1.64 Å. One B lies 0.69 Å from a 4-fold site of Si, with 3 N at 1.52 to 1.55 Å and 1 Si at 2.27 Å. Those two atoms are 2.71 Å apart.", "atoms_as_element_x_y_z_spin": ["O -0.64 0.38 1.14 0.01", "B 0.64 -0.38 -1.14 0.49", "N 1.83 0.43 -0.64 0.03", "N -0.47 0.28 -1.98 0.04", "N 0.48 -1.83 -0.62 0.03", "Si 0.28 -0.16 2.37 0.00", "Si -2.15 0.99 0.95 0.00", "Si 0.36 -0.22 -3.39 0.11"]}, "spin_on_all_atoms_by_element": {"HSE06": {"B": 0.49, "N": 0.24, "O": 0.01, "Si": 0.26}, "DD-PBE0": {"B": 0.5, "N": 0.24, "O": 0.01, "Si": 0.26}, "r²SCAN": {"B": 0.5, "N": 0.23, "O": 0.01, "Si": 0.26}, "PBEsol": {"B": 0.44, "N": 0.27, "O": 0.01, "Si": 0.28}}, "isotopes": {"¹¹B": {"I": "3/2", "γ/2π_MHz/T": 13.663, "Q_barn": 0.04059, "natural_abundance_percent": 80.1, "tests_on_radicals": {"with s-like spin": {"all_electron_a_in_HSE06_MHz": 375, "VASP's_error_percent": {"HSE06": 1, "r²SCAN": 2, "PBEsol": 4}}, "with pure p spin": {"all_electron_a_in_HSE06_MHz": -22.0, "VASP's_error_percent": {"HSE06": 99, "r²SCAN": -81, "PBEsol": 5}}, "VASP's_error_in_b_in_HSE06_percent": 2}}, "¹⁷O": {"I": "5/2", "γ/2π_MHz/T": -5.774, "Q_barn": -0.0256, "natural_abundance_percent": 0.038, "tests_on_radicals": {"with s-like spin": {"all_electron_a_in_HSE06_MHz": -275, "VASP's_error_percent": {"HSE06": 3, "r²SCAN": 15, "PBEsol": 6}}, "with pure p spin": {"all_electron_a_in_HSE06_MHz": -58.8, "VASP's_error_percent": {"HSE06": 5, "r²SCAN": 69, "PBEsol": 19}}, "VASP's_error_in_b_in_HSE06_percent": 2}}, "²⁹Si": {"I": "1/2", "γ/2π_MHz/T": -8.465, "natural_abundance_percent": 4.6832, "tests_on_radicals": {"with s-like spin": {"all_electron_a_in_HSE06_MHz": -416, "VASP's_error_percent": {"HSE06": 1, "r²SCAN": -5, "PBEsol": 2}}, "with pure p spin": {"all_electron_a_in_HSE06_MHz": -145, "VASP's_error_percent": {"HSE06": 3, "r²SCAN": -15, "PBEsol": 8}}, "VASP's_error_in_b_in_HSE06_percent": -1}}, "¹⁴N": {"I": "1", "γ/2π_MHz/T": 3.078, "Q_barn": 0.02044, "natural_abundance_percent": 99.632, "tests_on_radicals": {"with s-like spin": {"all_electron_a_in_HSE06_MHz": 127, "VASP's_error_percent": {"HSE06": 2, "r²SCAN": 13, "PBEsol": 5}}, "with pure p spin": {"all_electron_a_in_HSE06_MHz": 26.2, "VASP's_error_percent": {"HSE06": 6, "r²SCAN": 67, "PBEsol": 22}}, "VASP's_error_in_b_in_HSE06_percent": 3}}}, "about_the_shells": "No symmetry was imposed on the runs. The approximate point group has those of the crystal's operations that keep the nearby atoms within 0.07 Å (0.2 Å in a flexible network, if its bonds match), and the main spins and their couplings within 15%, in HSE06 or on a mesh if one was run. Spins and tensors are averaged over it, since the supercell and its k-point often have less symmetry than the defect. Where they split like nuclei by more than that, the group found is too low. A shell is the nuclei of one element that lie about as far from the defect's middle and whose principal values match within about 5% of the largest, by symmetry or by chance. Its values are their mean, and its place, neighbours and axis are those of one of them. Only the defect's own atoms, those with the most spin and the most strongly coupled are given, and none that lies nearly as close to the defect's image in the next cell. The values are for one frozen structure, whose spin can be gathered on fewer atoms than ESR finds. A real centre that hops or tunnels between like distortions shows their average, and one on another of the host's sites may differ.", "approximate_point_group": "C1", "shells": [{"nucleus": "¹¹B", "count": 1, "role": "the defect's own and the one with the most spin in HSE06", "place_Å": "0.64 -0.38 -1.14", "neighbours": "3 N at 1.52 to 1.55 Å and 1 Si at 2.27 Å", "spin_on_each_atom": {"HSE06": 0.495, "DD-PBE0": 0.496, "r²SCAN": 0.499, "PBEsol": 0.443}, "spin_in_its_sphere_in_HSE06": {"s": 0.027, "p": 0.269}, "isotropic_a_MHz": {"HSE06": 78.3, "DD-PBE0": 78.6, "r²SCAN": 111, "PBEsol": 58.5}, "core's_part_of_a_in_HSE06_MHz": -52.8, "axial_b_MHz": {"HSE06": 37.1, "DD-PBE0": 37.2, "r²SCAN": 38.4, "PBEsol": 33.5}, "principal_values_in_HSE06_MHz": [152, 41.4, 41.1], "axis_of_b_in_HSE06": "-0.46 0.31 0.83", "quadrupole_coupling_eQVzz/h_MHz": {"HSE06": 0.24, "DD-PBE0": 0.25, "r²SCAN": 0.32, "PBEsol": 0.17}, "η_in_HSE06": 0.49}, {"nucleus": "¹⁷O", "count": 1, "role": "the defect's own", "place_Å": "-0.64 0.38 1.14", "from_the_nearest_atom_with_the_most_spin_Å": 2.71, "neighbours": "2 Si at 1.63 to 1.64 Å", "spin_on_each_atom": {"HSE06": 0.007, "DD-PBE0": 0.007, "r²SCAN": 0.007, "PBEsol": 0.007}, "spin_in_its_sphere_in_HSE06": {"s": 0.001, "p": 0.001}, "isotropic_a_MHz": {"HSE06": -7.46, "DD-PBE0": -7.48, "r²SCAN": -8.14, "PBEsol": -8.05}, "core's_part_of_a_in_HSE06_MHz": 0.1, "axial_b_MHz": {"HSE06": -0.52, "DD-PBE0": -0.53, "r²SCAN": -0.6, "PBEsol": -0.45}, "principal_values_in_HSE06_MHz": [-8.5, -6.96, -6.91], "axis_of_b_in_HSE06": "-0.47 0.35 0.81", "quadrupole_coupling_eQVzz/h_MHz": {"HSE06": -5.33, "DD-PBE0": -5.33, "r²SCAN": -5.16, "PBEsol": -5.01}, "η_in_HSE06": 0.17}, {"nucleus": "²⁹Si", "count": 1, "place_Å": "-2.04 0.94 -1.96", "from_the_nearest_atom_with_the_most_spin_Å": 3.1, "neighbours": "4 N at 1.70 to 1.76 Å", "spin_on_each_atom": {"HSE06": 0.031, "DD-PBE0": 0.031, "r²SCAN": 0.033, "PBEsol": 0.031}, "spin_in_its_sphere_in_HSE06": {"s": 0.014, "p": 0.015, "d": 0.002}, "isotropic_a_MHz": {"HSE06": -133, "DD-PBE0": -132, "r²SCAN": -140, "PBEsol": -139}, "axial_b_MHz": {"HSE06": -5.65, "DD-PBE0": -5.67, "r²SCAN": -5.71, "PBEsol": -5.06}, "principal_values_in_HSE06_MHz": [-144, -127, -127], "axis_of_b_in_HSE06": "0.95 -0.27 0.19"}, {"nucleus": "²⁹Si", "count": 1, "place_Å": "0.50 -2.76 0.83", "from_the_nearest_atom_with_the_most_spin_Å": 3.1, "neighbours": "4 N at 1.72 to 1.76 Å", "spin_on_each_atom": {"HSE06": 0.025, "DD-PBE0": 0.025, "r²SCAN": 0.026, "PBEsol": 0.028}, "spin_in_its_sphere_in_HSE06": {"s": 0.009, "p": 0.01, "d": 0.002}, "isotropic_a_MHz": {"HSE06": -88.2, "DD-PBE0": -87.7, "r²SCAN": -93.8, "PBEsol": -99.6}, "axial_b_MHz": {"HSE06": -3.94, "DD-PBE0": -3.94, "r²SCAN": -4.07, "PBEsol": -3.89}, "principal_values_in_HSE06_MHz": [-96.1, -84.4, -84.2], "axis_of_b_in_HSE06": "-0.39 0.69 -0.61"}, {"nucleus": "²⁹Si", "count": 1, "place_Å": "0.50 -2.88 -4.95", "from_the_nearest_atom_with_the_most_spin_Å": 4.56, "neighbours": "4 N at 1.71 to 1.74 Å", "spin_on_each_atom": {"HSE06": 0.013, "DD-PBE0": 0.013, "r²SCAN": 0.013, "PBEsol": 0.014}, "spin_in_its_sphere_in_HSE06": {"s": 0.005, "p": 0.006, "d": 0.001}, "isotropic_a_MHz": {"HSE06": -44.2, "DD-PBE0": -43.9, "r²SCAN": -47.1, "PBEsol": -52.4}, "axial_b_MHz": {"HSE06": -2.3, "DD-PBE0": -2.3, "r²SCAN": -2.37, "PBEsol": -2.33}, "principal_values_in_HSE06_MHz": [-48.8, -42.0, -41.8], "axis_of_b_in_HSE06": "-0.30 0.52 0.80"}, {"nucleus": "²⁹Si", "count": 1, "place_Å": "0.36 -0.22 -3.39", "from_the_nearest_atom_with_the_most_spin_Å": 2.27, "neighbours": "4 N at 1.71 to 1.80 Å and 1 B at 2.27 Å", "spin_on_each_atom": {"HSE06": 0.112, "DD-PBE0": 0.112, "r²SCAN": 0.109, "PBEsol": 0.106}, "spin_in_its_sphere_in_HSE06": {"s": 0.001, "p": 0.03, "d": 0.03}, "isotropic_a_MHz": {"HSE06": -0.39, "DD-PBE0": -0.39, "r²SCAN": -3.63, "PBEsol": -9.31}, "axial_b_MHz": {"HSE06": -11.8, "DD-PBE0": -11.8, "r²SCAN": -11.8, "PBEsol": -11.7}, "principal_values_in_HSE06_MHz": [-23.9, 11.7, 11.1], "axis_of_b_in_HSE06": "0.65 -0.38 0.66"}, {"nucleus": "¹⁴N", "count": 1, "place_Å": "0.47 -1.95 -3.52", "from_the_nearest_atom_with_the_most_spin_Å": 2.86, "neighbours": "3 Si at 1.71 to 1.74 Å", "spin_on_each_atom": {"HSE06": 0.038, "DD-PBE0": 0.038, "r²SCAN": 0.038, "PBEsol": 0.037}, "spin_in_its_sphere_in_HSE06": {"s": 0.006, "p": 0.011}, "isotropic_a_MHz": {"HSE06": 18.6, "DD-PBE0": 18.6, "r²SCAN": 19.6, "PBEsol": 18.3}, "core's_part_of_a_in_HSE06_MHz": -0.49, "axial_b_MHz": {"HSE06": 1.07, "DD-PBE0": 1.07, "r²SCAN": 1.13, "PBEsol": 0.99}, "principal_values_in_HSE06_MHz": [20.8, 17.6, 17.6], "axis_of_b_in_HSE06": "0.52 0.53 0.67", "quadrupole_coupling_eQVzz/h_MHz": {"HSE06": -2.15, "DD-PBE0": -2.16, "r²SCAN": -2.09, "PBEsol": -2.01}, "η_in_HSE06": 0.08}, {"nucleus": "¹⁴N", "count": 1, "place_Å": "-0.47 0.28 -1.98", "from_the_nearest_atom_with_the_most_spin_Å": 1.54, "neighbours": "1 B at 1.54 Å and 2 Si at 1.70 to 1.71 Å", "spin_on_each_atom": {"HSE06": 0.043, "DD-PBE0": 0.043, "r²SCAN": 0.041, "PBEsol": 0.045}, "spin_in_its_sphere_in_HSE06": {"s": 0.004, "p": 0.006}, "isotropic_a_MHz": {"HSE06": 15.2, "DD-PBE0": 15.1, "r²SCAN": 18.2, "PBEsol": 14.0}, "core's_part_of_a_in_HSE06_MHz": -0.32, "axial_b_MHz": {"HSE06": 1.83, "DD-PBE0": 1.84, "r²SCAN": 1.89, "PBEsol": 1.77}, "principal_values_in_HSE06_MHz": [18.9, 13.5, 13.3], "axis_of_b_in_HSE06": "-0.63 0.66 0.40", "quadrupole_coupling_eQVzz/h_MHz": {"HSE06": -2.39, "DD-PBE0": -2.4, "r²SCAN": -2.33, "PBEsol": -2.26}, "η_in_HSE06": 0.51}], "agreement_between_methods": {"about": "Each is against HSE06. The overlap is 1 − Σ|s − s′|/Σ(|s| + |s′|) over all atoms, and is 1 where their spins are the same. The counts and the mean are over the shells above that have a principal value of 5 MHz or more in HSE06, and the mean is of the changes' sizes, in the principal value whose axis lies nearest to that of HSE06's largest. DD-PBE0 has nearly HSE06's share of exact exchange in this host, so their agreement is little test.", "DD-PBE0": {"overlap_of_the_atoms'_spins": 1.0, "shells_with_the_same_sign_of_a": "8 of 8", "same_strongest_shell": true, "mean_change_in_the_largest_principal_value_percent": 0}, "r²SCAN": {"overlap_of_the_atoms'_spins": 0.98, "shells_with_the_same_sign_of_a": "8 of 8", "same_strongest_shell": true, "mean_change_in_the_largest_principal_value_percent": 11}, "PBEsol": {"overlap_of_the_atoms'_spins": 0.94, "shells_with_the_same_sign_of_a": "8 of 8", "same_strongest_shell": false, "mean_change_in_the_largest_principal_value_percent": 13}}, "host_crystal": {"space_group": "P6_3/m", "primitive_cell_Å": ["0.0000 0.0000 -2.9061", "3.8027 -6.5865 0.0000", "-7.6055 0.0000 0.0000"], "supercell_matrix": [[0, 2, 1], [0, 1, -1], [-4, -1, 0]], "nearest_image_Å": 13.2}, "run_times": ["a rough start in PBEsol or PBEsol+U, an HSE06 relaxation, and the couplings in HSE06 and then in the three other methods, in VASP (168 atoms): 3,466 s on 16 vCPUs (Intel Xeon)."]}